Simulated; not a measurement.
{"formula": "BaRh2In3", "space_group": "Cmcm", "property": "orbital make-up of the electronic states", "method": {"name": "r²SCAN, with Löwdin's projections of the states", "program": "our DFT code", "known_error": "In our tests on 61 crystals, our DFT code and VASP agreed within 0.05 eV on a centre and 1 point on a share nine times in ten, but another choice of orbitals often changes a share by 10 to 60% of itself, and typically moves a centre by 0.1 eV, or by 0.3 for an early metal's d and 0.7 for a metal's p."}, "notes": ["Our DFT code projects the states on free atoms' orbitals, made orthogonal by Löwdin's method, and our own script averages over energy, so counts and shares are approximate.", "A shell's centre is the mean energy of the middle 80% of its filled states, over all its element's atoms, and its marks are the means around their 10% and 90% points. Its count includes its share of the bonds, so a formally empty shell has one too.", "Energies are from the Fermi level, and states are counted down to −12 eV, or −17 for Ba 5p, In 5s and In 5p. A shell may have gaps between its marks, so its centre is a mean and needn't be a level. Weight in a distant band can pull a mark far out, and the centre too.", "Densities of states are of both spins, and are converged to about 5%, except beside narrow peaks and in dips. Those at the Fermi level are averaged over about 0.1 eV, so beside a steep edge they take in its tail.", "The rest of the states lies in shells that aren't named, such as most elements' outer s, or in no orbital, as between the atoms. Most metals' empty p shells aren't projected on, so their neighbours' counts and shares take in part of that weight.", "The empty d shell of Ba is projected on for the shares, and not for the counts.", "The d shell of Ba is wide enough to take in part of the neighbours' states, so its weight at the Fermi level can be too high.", "These states are calculated without spin–orbit coupling, which would split Ba 5p and In 5p."], "structure": {"cell": {"a": 11.277, "b": 8.423, "c": 5.968}, "sites": [["Ba", "4c", 0, 0.1504, 0.25], ["Rh", "8e", 0.3039, 0, 0], ["In", "4c", 0, 0.557, 0.25], ["In", "8g", 0.1989, 0.78, 0.25]], "relaxed_in": "r²SCAN", "starting_structure": "a calculated one from the Alexandria database"}, "values": {"filled_shells": {"Ba 5p": {"electrons_per_atom": 5.9, "centre_eV": -14.05, "lower_mark_eV": -14.5, "upper_mark_eV": -13.7}, "Rh 4d": {"electrons_per_atom": 8.5, "centre_eV": -2.11, "lower_mark_eV": -3.7, "upper_mark_eV": -0.9}, "In 5s": {"electrons_per_atom": 1.2, "centre_eV": -5.91, "lower_mark_eV": -8.0, "upper_mark_eV": -2.5}, "In 5p": {"electrons_per_atom": 2.2, "centre_eV": -2.81, "lower_mark_eV": -6.9, "upper_mark_eV": -0.5}}, "states_at_the_fermi_level_per_eV_per_atom": 0.45, "mean_states_per_eV_per_atom_in_ranges_from_the_fermi_level": {"−1.5 to 0 eV": 0.77, "−0.3 to 0 eV": 0.47, "0 to 0.3 eV": 0.48, "0 to 1.5 eV": 0.46}, "shares_at_the_fermi_level_percent": {"Rh 4d": 36, "In 5p": 36, "Ba 5d": 19, "In 5s": 3, "the rest": 6}, "states_at_the_fermi_level_per_eV_per_atom_of_its_element": {"Ba 5d": 0.51, "Rh 4d": 0.49, "In 5s": 0.029, "In 5p": 0.32}}, "ground_state": {"method": "r²SCAN", "program": "our DFT code", "energy_above_hull_meV_per_atom": 2, "magnetic_order": "none"}, "notes_on_the_results": {"notes": ["Within 1.5 eV of the Fermi level the density of states, per eV and atom and averaged over about 0.1 eV, is highest (1.30) at −1.10 eV. It stays above half of that from −2.43 to −0.83 eV, which reaches beyond those 1.5 eV. Within 1.5 eV of the Fermi level it is lowest (0.33) at the upper end of that range."]}, "run_times": {"this_property": ["Our DFT code, r²SCAN single point with density of states, 2 runs (12 atoms, 6×6×6 k-mesh, 1,100-point k-mesh for the density of states): 41 to 42 s each on 16 vCPUs (AMD EPYC).", "Of these, the runs added for the analysis of the shells (methods run: r²SCAN) used 11 vCPU-minutes.", "Of these, the runs added for the analysis of the Fermi level (methods run: r²SCAN) used 11 vCPU-minutes.", "A calculation may also rest on runs that weren't added for it."]}}